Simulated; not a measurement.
{"formula": "C11H11ClN2O3", "space_group": "P-1", "property": "Bader charges", "method": {"name": "r²SCAN+rVV10, with Bader's analysis of the density", "program": "our DFT code", "known_error": "In our tests on over 100 crystals, our DFT code's and VASP's mean charges of an element differed by 0.01 e in the median, and by about 0.3 e at most, in perchlorates, where our DFT code's match a calculation with all the electrons."}, "notes": ["Sites are numbered by element in the order of the structure's list, and are given only where an element's atoms differ by 0.05 e or more.", "A Bader charge is not an oxidation state: in a salt it's usually smaller, and in an alloy it also counts how the atoms share the space.", "Our own script averages the atoms' charges, and gives any maximum of the density on a bond between two like atoms of a non-metal or metalloid to those atoms.", "The remaining notes are on the crystal's structure and ground state.", "In a crystal of molecules, the gap in r²SCAN+rVV10 was typically 35 to 45% narrower than by G₀W₀ in our tests."], "caution": "The crystal's structure or ground state is in some doubt; see the notes after the results.", "values": {"mean_charges_e": {"C": 0.4, "H": 0.08, "O": -1.04, "N": -0.92, "Cl": -0.26}, "charges_of_unlike_sites_e": {"C1": 0.55, "C2": -0.01, "C3": -0.02, "C4": 0.02, "C5": 0.52, "C6": 1.05, "C7": 0.12, "C8": 1.26, "C9": 0.0, "C10": 0.43, "C11": 0.44, "H1": 0.08, "H2": 0.07, "H3": 0.14, "H4": 0.04, "H5": 0.04, "H6": 0.05, "H7": 0.05, "H8": 0.14, "H9": 0.09, "H10": 0.08, "H11": 0.07, "O1": -1.16, "O2": -1.17, "O3": -0.79, "N1": -1.24, "N2": -0.59}, "mean_basin_volumes_Å3": {"C": 8.9, "H": 6.0, "O": 13.4, "N": 14.8, "Cl": 29.8}}, "structure": {"cell": {"a": 7.387, "b": 8.297, "c": 9.36, "alpha": 82.67, "beta": 75.97, "gamma": 71.91}, "sites": [["C", "2i", 0.0283, 0.1377, 0.1688], ["C", "2i", 0.0287, 0.9826, 0.7269], ["C", "2i", 0.0674, 0.6889, 0.8174], ["C", "2i", 0.181, 0.9258, 0.6063], ["C", "2i", 0.2191, 0.6355, 0.6967], ["C", "2i", 0.2406, 0.0502, 0.4951], ["C", "2i", 0.252, 0.4613, 0.3444], ["C", "2i", 0.2603, 0.2813, 0.3859], ["C", "2i", 0.2761, 0.7538, 0.5897], ["C", "2i", 0.2688, 0.3467, 0.7865], ["C", "2i", 0.2857, 0.9253, 0.0344], ["H", "2i", 0.0433, 0.883, 0.2645], ["H", "2i", 0.0186, 0.6006, 0.9016], ["H", "2i", 0.1056, 0.5448, 0.3833], ["H", "2i", 0.1164, 0.3502, 0.8008], ["H", "2i", 0.1939, 0.8486, 0.0238], ["H", "2i", 0.2963, 0.3687, 0.8908], ["H", "2i", 0.352, 0.8768, 0.1296], ["H", "2i", 0.3539, 0.495, 0.3935], ["H", "2i", 0.3626, 0.224, 0.7481], ["H", "2i", 0.3944, 0.7115, 0.4959], ["H", "2i", 0.3981, 0.9212, 0.9344], ["O", "2i", 0.1751, 0.0996, 0.0486], ["O", "2i", 0.3178, 0.4698, 0.674], ["O", "2i", 0.3872, 0.1603, 0.3009], ["N", "2i", 0.1647, 0.2231, 0.5059], ["N", "2i", 0.3734, 0.0054, 0.3742], ["Cl", "2i", 0.3237, 0.5002, 0.1499]], "relaxed_in": "r²SCAN+rVV10", "starting_structure": "a measured one from the Crystallography Open Database"}, "ground_state": {"method": "r²SCAN+rVV10", "program": "our DFT code", "energy_above_hull_meV_per_atom": 345, "magnetic_order": "none"}, "notes_on_the_results": {"notes": ["The remaining notes are on the crystal's structure and ground state.", "Its volume ends 8% smaller and its cell's a ends 6% shorter than in the measured structure from which it began. The calculation leaves out thermal and zero-point expansion."]}, "run_times": {"this_property": ["Our DFT code, r²SCAN+rVV10 single point with Bader charges (56 atoms, 80 k-points): 33 s on 16 vCPUs (AMD EPYC)."]}}